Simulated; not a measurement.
{"title": "F• breaking the Si–Si back bond of (*Si)₃SiBr, on Si(111), with one Br on each top Si atom", "sort": "a radical's attack on a back bond", "process": "chemical etching, by neutral molecules or atoms in a vacuum, with no ions, light or solvent", "equation": "(*Si)₃SiBr + F(g) → Si46–F73–Si45, with the radical bridging the two atoms whose bond has parted", "notation": "A star marks an atom that is bound to the rest of the solid, a dot a dangling bond, and (g) one molecule or atom in the gas.", "surface": "Si(111), with one Br on each top Si atom. It was made from the H-ended face, with Br in place of each H.", "molecules": ["F, fluorine atom"], "series": [{"series": "A radical breaks one of a surface atom's bonds (the surface: Si(111), with one Br on each top Si atom; the site: 1; the bond: to *Si (a back bond); the atom's end groups: Br; the atom's bonds to the solid: 3; the atom that the radical attacks: the reacting one)", "what_changes": "the etchant", "here": "F"}, {"series": "A radical breaks one of a surface atom's bonds (the etchant: F; the atom's end groups: Br; the atom's bonds to the solid: 3; the atom that the radical attacks: the reacting one; the kind of bond: one to the solid)", "what_changes": "the surface and its site", "here": "Si(111), with one Br on each top Si atom; site 1; (*Si)₃SiBr; bond to *Si (a back bond)"}, {"series": "A radical breaks one of a surface atom's bonds (the etchant: F; the surface: Si(111), with one Br on each top Si atom; the site: 1; the atom's end groups at first: Br; the atom that the radical attacks: the reacting one; the kind of bond: one to the solid; the earlier steps' gas: Br₂)", "what_changes": "the number of earlier steps on that atom", "here": "0, (*Si)₃SiBr, bond to *Si (a back bond)"}], "method": {"slab": "The slab was cut from the bulk crystal, with 3 bilayers and an H-capped back. The lowest bilayer and its H are held. For this record DFT relaxed all but the 27 held atoms of the slab's 72 (Si₅₄H₉Br₉), in a periodic cell of 11.53 by 11.53 Å at 120° (1.15 nm²) that is 22.5 Å high.", "dft": "Plane-wave PAW DFT, with a cutoff of 570 eV (around which the plane waves fade out), a 2×2 mesh of k-points shifted from Γ by 0.5 and 0.5 of a step, Gaussian smearing of 0.01 eV and a dipole correction. Each gas is one molecule in a box, at the same cutoff. Structures were converged on r²SCAN+rVV10's own forces, to 0.03 eV/Å unless a doubt says otherwise, by our optimiser, in which a learned potential only chooses the next point. Each energy is then a single point with a search for lower electronic states, magnetic ones included. The values in HSE06-D3(BJ), rev-vdW-DF2 and RPBE are such single points on r²SCAN+rVV10's structures, and not those methods' own minima or saddles. RPBE has no dispersion term, so can put a state that dispersion binds, as it does a large adsorbed molecule, far too high.", "search": "Paths were searched with the potential PET-MAD (PET-MAD-S 1.6, learned from r²SCAN without spin), with D3(BJ) added. From 3 choices of reacting atoms it relaxed 80 poses with the bonds half made, tried to climb from 5 of them to saddles, and drove the bonds from 26 other starts, and found 0 paths. A path, or another reaction altogether, may exist. Beside those counts, a second search from 25 new starts, with another learned potential, offered DFT no further path. Paths that begin after some other reaction were refused. Products with no other broken bond were also sought from every side of the bond. In a further try DFT led the etchant to the bond along 5 open lines, which PET-MAD had helped to choose. On a line, one of the etchant's atoms was held near points 0.2 Å apart while the rest relaxed roughly, and was then let go. Saddles were sought freely from the humps of any line that ended as asked. Of 5 starts, none gave the step's new bonds with no other change, and 5 took the etchant to another atom or bond. DFT then repeated 3 refused starts, from this try or the earlier searches, with the same step at any atom that is equivalent by symmetry now counting. That gave no whole path that could be used.", "zero_point_terms": "They are harmonic, from the vibrations of 10 atoms at and around the reacting bonds, with all the others held.", "warnings": "The optimiser's points go through the program's interface for dynamics, which can warn of a trajectory's energy whenever the search jumps to an unrelated structure. A real change of electronic state at a given structure shows against its single point, and is then listed as a doubt."}, "known_errors": ["For five abstractions of H from silanes and germane by H or Br atoms in the gas, whose measured activation energies are 0.03 to 0.22 eV, r²SCAN+rVV10 and HSE06-D3(BJ) gave no barrier, and CCSD(T) on r²SCAN+rVV10's paths was 67% too low, so all missed our mark. The highest step of one atom's removal didn't predict the measured activation energies of eight whole etches of Si and SiO₂, and missed our mark. Three of those, all by halogens or their atoms, had a stage for which no path to a stable product was found, and the other five were off by 0.8 eV on average (about 80%).", "In a random 44 steps with a whole barrier, a harder search from another seed moved that by a mean 0.04 eV (3%), and lowered no highest saddle by over 0.05 eV, but in two it found only a barrier 0.3 or 0.5 eV (5 or 48%) higher. Of eight with a partial or stray path, it lowered one by 1.05 eV (75% of those barriers' mean). Of 11 with no barrier, it gave a saddle in one. ", "Energies are electronic ones, extrapolated to no smearing, with no zero-point, thermal or entropy terms and no spin–orbit coupling. They hold for this slab and coverage, and the slab's size wasn't varied for this case.", "So the lack of a path doesn't show that this step is hard."], "doubts": ["Semilocal DFT spreads an unpaired electron too widely, which usually lowers a radical's barriers, and can remove them.", "Some of these results are doubtful; see the notes after them."], "reacting_bonds": {"mechanism_searched": "The radical binds to the reacting Si atom, and the bond parts. An attack on the bond's other atom is another step.", "where_the_product's_search_began": "directly", "bonds_to_form": ["Si46–F73"], "bonds_to_break": ["Si46–Si45"]}, "outcome": "No path for this step was found, so the barrier is unknown. The search ended thus: “The search with the potential found no path.” The product is the lowest that a separate search with the potential found, relaxed by DFT. That was the first search's, and a lower one was then found.", "values": [{"quantity": "barrier", "definition": "No path was found.", "eV": null}, {"quantity": "reaction energy", "definition": "The energy of the surface after the step less that of the reactants apart. It's negative where the step releases energy.", "eV": {"r²SCAN+rVV10": -2.32, "HSE06-D3(BJ)": -2.02, "rev-vdW-DF2": -2.52, "RPBE": -1.82}, "agreement": "The slab's 3 methods with dispersion agree on the sign, and span 0.50 eV, or 22% of r²SCAN+rVV10's value. RPBE, without dispersion, has the same sign as r²SCAN+rVV10.", "zero_point_term_to_add_eV": {"r²SCAN+rVV10": 0.06}}, {"quantity": "reaction energy to the lowest product found", "definition": "The same equation's energy, to the lowest product found, which was built from another halogen's product of this step, and relaxed by DFT. No path to that product was calculated. This case's series take this value. Its route or site: directly. In it Si45 is bonded to F73, Si30, Si48 and Si54; Si46 is bonded to F73, Br64, Si43 and Si37; F73 is bonded to Si46 and Si45.", "eV": {"r²SCAN+rVV10": -2.44, "HSE06-D3(BJ)": -2.12, "rev-vdW-DF2": -2.61, "RPBE": -1.96}, "agreement": "The slab's 3 methods with dispersion agree on the sign, and span 0.49 eV, or 20% of r²SCAN+rVV10's value. RPBE, without dispersion, has the same sign as r²SCAN+rVV10."}], "states": {"about": "All of these are r²SCAN+rVV10's, unless a key names another method. An atom's number is its place in the cell, and a bonded neighbour is any atom within about 1.3 times the sum of the covalent radii, which at a saddle can be a mere contact. Energies count from the surface before the step, with any arriving gas far away. Bader's charges are left out where their basins were doubtful, and on a slab with covalent bonds between like atoms, where their signs can mislead. Löwdin's are on another scale, and are too positive by the electrons that their orbitals miss, as their mean shows. Atoms' moments are Hirshfeld's. A slab's gap and edges are those of the whole thin slab at its k-points, surface states and underside included, so they aren't the material's own. Those points omit Γ, so they can overstate even the slab's gap, and serve only to compare states. The dipole is the whole cell's, and is positive where its positive end is on top.", "in_order": [{"state": "the surface before the step", "is": "a minimum", "lengths_Å": {"Si46–Si45": 2.35}, "bonded_neighbours_Å": {"Si45": "Si46 2.35, Si54 2.35, Si48 2.35, Si30 2.36", "Si46": "Br64 2.23, Si45 2.35, Si37 2.35, Si43 2.35"}, "loewdin_charges_e": {"Si45": -0.02, "Si46": 0.31, "mean of all atoms": 0.04}, "gap_eV": {"r²SCAN+rVV10": 1.27, "HSE06-D3(BJ)": 1.71}, "band_edges_from_the_vacuum_eV": {"r²SCAN+rVV10": {"highest_filled": -5.68, "lowest_empty": -4.41}, "HSE06-D3(BJ)": {"highest_filled": -5.99, "lowest_empty": -4.28}}, "dipole_e_Å": -0.49}, {"state": "the arriving gas", "is": "an atom of F", "bonded_neighbours_Å": {"F73": "none"}, "loewdin_charges_e": {"F73": 0.0, "mean of all atoms": 0.0}, "moments_muB": {"molecule": 1.0, "F73": 1.0}}, {"state": "the surface after the step", "is": "a minimum", "energy_eV": -2.32, "lengths_Å": {"Si46–F73": 1.72, "Si46–Si45": 3.38}, "bonded_neighbours_Å": {"Si45": "F73 1.80, Si54 2.32, Si30 2.32, Si48 2.32", "Si46": "F73 1.72, Br64 2.19, Si37 2.31, Si43 2.32", "F73": "Si46 1.72, Si45 1.80"}, "loewdin_charges_e": {"Si45": 0.43, "Si46": 0.73, "F73": -0.4, "mean of all atoms": 0.05}, "gap_eV": {"r²SCAN+rVV10": 0.0, "HSE06-D3(BJ)": 0.0}, "dipole_e_Å": -0.29, "other_bonds_since_the_reactants": "Si45–F73 formed"}]}, "structures": {"about": "Positions in Å of the reacting groups and the atoms that hold them, with the vacuum along +z. The minima and saddles are r²SCAN+rVV10's. The slab is periodic in its plane, so two bonded atoms may be printed a cell apart.", "the surface before the step": "Si30 3.85 2.22 11.42; Si37 5.77 5.55 13.77; Si43 1.92 5.55 13.77; Si45 3.85 2.22 13.77; Si46 3.85 4.44 14.54; Si48 5.77 1.11 14.54; Si54 1.93 1.11 14.54; Br64 3.85 4.43 16.77", "the surface after the step": "Si30 3.86 2.23 11.34; Si37 5.83 5.58 13.77; Si43 1.89 5.58 13.78; Si45 3.86 1.77 13.61; Si46 3.86 4.93 14.80; Si48 5.86 0.98 14.49; Si54 1.87 0.99 14.50; Br64 3.88 4.94 17.00; F73 3.87 3.21 14.68"}, "notes_on_the_results": {"doubts": ["The program warned of the electronic state or energy of the lowest product (changed spin).", "The program warned of the lowest product in rev-vdW-DF2 (changed spin).", "The program warned of the lowest product in RPBE (changed spin).", "The program warned of the lowest product in HSE06-D3(BJ) (dispersion reference change).", "In the surface after the step the total moment doesn't fit the number of electrons, since levels are partly filled over the k-points. That is no true spin state of one reacting site."]}, "run_times": ["r²SCAN+rVV10 relaxation, with the learned potential PET-MAD choosing the steps, 8 runs (72 to 73 atoms): 26 to 2,011 s each on 16 vCPUs (AMD EPYC, AMD EPYC 9755, Intel Xeon, Intel Xeon 6975P-C).", "r²SCAN+rVV10 single point, with a search for lower electronic states, 11 runs (72 to 73 atoms): 44 to 291 s each on 16 vCPUs (AMD EPYC, AMD EPYC 9755, Intel Xeon, Intel Xeon 6975P-C).", "search for the step's paths with the learned potential PET-MAD and D3(BJ), 2 runs (73 atoms): 1,462 to 2,781 s each on 16 vCPUs (AMD EPYC).", "starts for a second search with the learned potential PET-MAD and D3(BJ), 2 runs (73 atoms): 100 to 121 s each on 8 vCPUs (AMD EPYC).", "searches for saddles and their ends with a learned potential, and not DFT, 2 runs (73 atoms): 51 to 102 s each on one shared H100.", "search for the lowest product with the learned potential PET-MAD and D3(BJ) (73 atoms): 148 s on 16 vCPUs (AMD EPYC).", "r²SCAN+rVV10 relaxation of a molecule in the DFT code, with the learned potential PET-MAD choosing the steps (1 atoms): 19 s on 8 vCPUs (AMD EPYC).", "r²SCAN+rVV10 single point of a molecule in the DFT code, with a search for lower electronic states (1 atoms): 22 s on 8 vCPUs (AMD EPYC).", "rev-vdW-DF2 single point of a molecule in the DFT code, with a search for lower electronic states (1 atoms): 17 s on 8 vCPUs (AMD EPYC).", "RPBE single point of a molecule in the DFT code, with a search for lower electronic states (1 atoms): 8 s on 8 vCPUs (AMD EPYC).", "HSE06-D3(BJ) single point of a molecule in the DFT code, with a search for lower electronic states (1 atoms): 10 s on 8 vCPUs (AMD EPYC).", "rev-vdW-DF2 single point, with a search for lower electronic states, 4 runs (72 to 73 atoms): 72 to 128 s each on 16 vCPUs (AMD EPYC, Intel Xeon, Intel Xeon 6975P-C).", "RPBE single point, with a search for lower electronic states, 4 runs (72 to 73 atoms): 47 to 135 s each on 16 vCPUs (AMD EPYC, AMD EPYC 9755, Intel Xeon).", "HSE06-D3(BJ) single point, with a search for lower electronic states, 4 runs (72 to 73 atoms): 15 to 25 s each on one H100.", "r²SCAN+rVV10 force constants by finite differences in the DFT code, 6 runs (72 to 73 atoms): 509 to 1,897 s each on 16 vCPUs (AMD EPYC 9755, Intel Xeon 6975P-C).", "r²SCAN+rVV10 force constants by finite differences in the DFT code (1 atoms): 24 s on 8 vCPUs (AMD EPYC).", "single points on a second search's paths with the learned potential PET-MAD and D3(BJ) (73 atoms): 31 s on 4 vCPUs (AMD EPYC).", "r²SCAN+rVV10 search for saddles and their ends in the DFT code, with the learned potential PET-MAD choosing the steps, 2 runs (73 atoms): 1,979 to 3,929 s each on 16 vCPUs (AMD EPYC, Intel Xeon).", "rev-vdW-DF2 single points on 3 structures in the DFT code, with a search for lower electronic states (73 atoms): 372 s on 16 vCPUs (Intel Xeon).", "RPBE single points on 3 structures in the DFT code, with a search for lower electronic states (73 atoms): 558 s on 16 vCPUs (Intel Xeon).", "HSE06-D3(BJ) single points on 3 structures in the DFT code, with a search for lower electronic states (73 atoms): 45 s on one H100.", "search for open lines to the bond with the learned potential PET-MAD and D3(BJ) (73 atoms): 346 s on 16 vCPUs (Intel Xeon).", "r²SCAN+rVV10 search for a direct attack in the DFT code, with the learned potential PET-MAD choosing the steps, 8 runs (73 atoms): 1,193 to 3,935 s each on 16 vCPUs (AMD EPYC, Intel Xeon).", "search for an intact product with the learned potential PET-MAD and D3(BJ) (73 atoms): 197 s on 16 vCPUs (Intel Xeon)."]}